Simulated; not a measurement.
{"formula": "AgZn6Ga5", "space_group": "Pmmm", "property": "Bader charges", "method": {"name": "r²SCAN, with Bader's analysis of the density", "program": "our DFT code", "known_error": "In our tests on over 100 crystals, our DFT code's and VASP's mean charges of an element differed by 0.01 e in the median, and by about 0.3 e at most, in perchlorates, where our DFT code's match a calculation with all the electrons."}, "notes": ["Sites are numbered by element in the order of the structure's list, and are given only where an element's atoms differ by 0.05 e or more.", "A Bader charge is not an oxidation state: in a salt it's usually smaller, and in an alloy it also counts how the atoms share the space.", "Our own script averages the atoms' charges, and gives any maximum of the density on a bond between two like atoms of a non-metal or metalloid to those atoms.", "Electrons between the atoms, as in an electride, count as an atom's unless the density has a maximum there."], "caution": "The crystal's structure or ground state is in some doubt; see the notes after the results.", "structure": {"cell": {"a": 4.023, "b": 6.14, "c": 8.097}, "sites": [["Ag", "1a", 0, 0, 0], ["Zn", "2s", 0.5, 0, 0.2475], ["Zn", "4u", 0, 0.3, 0.2476], ["Ga", "1c", 0, 0, 0.5], ["Ga", "2o", 0.5, 0.3002, 0], ["Ga", "2p", 0.5, 0.2987, 0.5]], "relaxed_in": "r²SCAN", "starting_structure": "a calculated one from the Alexandria database"}, "values": {"mean_charges_e": {"Ag": -0.41, "Zn": 0.07, "Ga": 0.0}, "charges_of_unlike_sites_e": {"Ga1": -0.14, "Ga2": 0.07, "Ga3": 0.0}, "mean_basin_volumes_Å3": {"Ag": 17.8, "Zn": 15.6, "Ga": 17.7}}, "ground_state": {"method": "r²SCAN", "program": "our DFT code", "energy_above_hull_meV_per_atom": 90, "magnetic_order": "none"}, "notes_on_the_results": {"notes": ["The remaining notes are on the crystal's structure and ground state.", "The crystal's relaxation moved far from the starting structure.", "The crystal's relaxation began in space group P2/m with 12 atoms in the primitive cell, and ended within 0.03 Å of the higher symmetry of space group Pmmm."]}, "run_times": {"this_property": ["Our DFT code, r²SCAN single point with Bader charges (12 atoms, 480 k-points): 17 s on 16 vCPUs (AMD EPYC)."]}}